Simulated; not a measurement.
{"formula": "CrRh", "space_group": "Cmmm", "property": "relaxed structure and formation energy", "method": {"name": "r²SCAN", "program": "dft", "known_error": "On magnetic metals in our tests, it missed measured formation enthalpies by 0.08 eV per atom and volumes by 2% on average. Its competing phases and elements may have used any of our builds. Put on one zero, their energies agreed within 0.13 meV per atom in nine of ten, but about one magnetic run in fifty ended in another state."}, "notes": ["A learned potential took the relaxation's first steps, and DFT finished it. No distortion of lower symmetry was looked for, except any that an order of spins or orbitals brings, so the crystal may be unstable against one.", "The hull is built from a list of measured and predicted phases of these elements, in the same method. Most of those were relaxed by a learned potential and then loosely by DFT, which in a few left the potential's cell as it was.", "In our tests the cohesive energies of 22 transition metals missed by 0.4 eV per atom on average, and a compound carries its elements' errors in proportion.", "The states at the Fermi level are averaged over about 0.1 eV.", "The formation energy is relative to antiferromagnetic bcc Cr and fcc Rh.", "r²SCAN puts the magnetic metals Cr, Fe and Co too low in energy beside many of their compounds, so one that has been made can seem unstable, most of all where that element is among its competing phases. In our tests, the formation energies of CoSb, Co₂P, Zr₂Co, HfCo₂, FeGe, FeSi and Cr₃Si lay about 0.1 to 0.2 eV per atom above measured ones, but those of Pt's alloys with Cr or Fe (CrPt₃, FePt, FePt₃ and Fe₃Pt) lay about as far below.", "r²SCAN can give a metal moments that are too large, or that the real one lacks, and can choose the wrong order.", "r²SCAN's large moments on Cr made several metals' volumes over 5% too large in our tests."], "structure": {"cell": {"a": 5.892, "b": 6.646, "c": 2.758}, "sites": [["Cr", "4g", 0.2082, 0, 0], ["Rh", "4j", 0, 0.289, 0.5]], "relaxed_in": "r²SCAN", "before_relaxation": {"source": "a calculated one from the Alexandria database", "space_group": "Cmmm", "cell": {"a": 5.793, "b": 6.654, "c": 2.698}, "sites": [["Cr", "4g", 0.1901, 0, 0], ["Rh", "4j", 0, 0.2946, 0.5]]}}, "values": {"formation_energy_eV_per_atom": -0.149, "energy_above_hull_meV_per_atom": 0, "cohesive_energy_eV_per_atom": 4.61, "band_gap_eV": 0.0, "states_at_fermi_level_per_eV_per_atom": 0.8, "unenhanced_sommerfeld_coefficient_mJ_per_K2_per_mol_of_atoms": 1.89, "density_g_per_cm3": 9.53, "volume_Å3_per_atom": 13.5, "magnetic_order": "antiferromagnetic", "kind_of_order_is_decided_in_this_method": true, "net_moment_μB_per_formula_unit": 0.0, "dimensions_of_bonding": 3, "is_polar": false, "nearest_neighbours_Å": {"Cr–Cr": 2.45, "Cr–Rh": 2.61}, "neighbours": {"Cr": "3 Cr (1 at 2.45 and 2 at 2.76 Å) and 8 Rh (4 at 2.61 and 4 at 2.66 Å)", "Rh": "8 Cr (4 at 2.61 and 4 at 2.66 Å) and 5 Rh (2 at 2.76, 1 at 2.80 and 2 at 2.99 Å)"}, "lowest_mixture_of_other_formulas": [{"formula": "CrRh3", "space_group": "Pm-3m", "share_of_atoms": 0.667, "formation_energy_eV_per_atom": -0.155, "structure_is_from": "the Materials Project"}, {"formula": "Cr", "share_of_atoms": 0.333}], "energy_above_that_mixture_meV_per_atom": -46}, "notes_on_the_results": {"notes": ["Another structure of this formula, one built by analogy with a form of VRh, in space group P4/mmm, lies 1 meV per atom below the crystal, which counts as a tie, and has nearly the same volume."]}, "run_times": {"relaxation_and_ground_state": ["The learned potential PET-OMat, first guess at the structure, which DFT may not use (4 atoms): 9 s on 4 vCPUs (AMD EPYC).", "r²SCAN single point, 30 runs: from 7 s (4 atoms, 864 k-points, light settings) to 30 s (8 atoms, 432 k-points, spin-polarised, light settings) on 4 vCPUs, summing to 7.0 min.", "r²SCAN single point, 8 runs (spin-polarised): from 8 s (8 atoms, 432 k-points, light settings) to 18 s (16 atoms, 256 k-points, light settings) on 16 vCPUs (AMD EPYC), summing to 97 s.", "r²SCAN relaxation, 12 runs (spin-polarised): from 10 s (4 atoms, 700 k-points, 7 steps) to 27 s (8 atoms, 7×7×7 k-mesh, 12 steps) on 16 vCPUs, summing to 3.6 min.", "r²SCAN single point with band energies (8 atoms, 864 k-points, bands at 326 k-points, spin-polarised): 22 s on 16 vCPUs (AMD EPYC).", "Together these used 2.0 vCPU-hours."]}}